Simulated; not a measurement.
{"formula": "Cs2MoO4", "space_group": "Pnma", "property": "lattice thermal conductivity", "of": {"temperature_K": 600}, "method": {"name": "the phonons' Boltzmann equation with three-phonon, four-phonon and isotope scattering, and wave-like tunnelling between branches, on forces from r²SCAN", "program": "The DFT code, phono3py 4.13 and FourPhonon 1.3, with our own scripts for the force constants", "known_error": "In our tests near 300 K, some in PBEsol, crystals that were too anharmonic for this method or had imaginary modes came out at 0.3 to 4 times the measured value."}, "notes": ["The crystal is taken as perfectly ordered, and any mixing of its elements on one kind of site, as in a solid solution, would usually lower the conductivity, and greatly if their masses differ widely.", "An element's sites are numbered in the order in which the structure lists them.", "Wavevectors q are in the reciprocal axes of the conventional cell.", "The remaining notes are on the crystal's structure and ground state.", "In a wide-gap oxide of Ti, V, Nb, Ta, Mo or W, the gap in r²SCAN is typically 0 to 15% below the measured edge of absorption, by our tests."], "caution": "Some of these results are doubtful; see the notes after them.", "structure": {"cell": {"a": 8.543, "b": 6.539, "c": 11.626}, "sites": [["Cs", "4c", 0.0101, 0.25, 0.2058], ["Cs", "4c", 0.3299, 0.25, 0.9152], ["Mo", "4c", 0.2745, 0.25, 0.5785], ["O", "4c", 0.206, 0.25, 0.4344], ["O", "4c", 0.4811, 0.25, 0.5811], ["O", "8d", 0.2028, 0.0281, 0.6482]], "relaxed_in": "r²SCAN", "starting_structure": "a calculated one from the Materials Project"}, "values": {"conductivity_W_per_m_K": null}, "ground_state": {"method": "r²SCAN", "program": "dft", "energy_above_hull_meV_per_atom": 0, "magnetic_order": "none"}, "notes_on_the_results": {"notes": ["The conductivity isn't settled, since at 600 K the calculated widths of its phonons are on average 73.0% of their frequencies, counting none as over 100%, and we trust this perturbation theory only up to 8%. Without four-phonon scattering, whose calculated rates are unsure once they are so high, the mean width would be 16.4%. The fitted force constants give no imaginary phonon.", "The solution itself came to 0.96 W/(m K), as a mean over directions. That and the figures below may be far off, and count as no values. In our tests, crystals that were too anharmonic mostly came out at 0.4 to 0.9 times their measured conductivities, but CuI at 4 times. The force constants were fitted to the forces in 50 randomly displaced supercells, with Born charges found by perturbation theory with r²SCAN.", "By direction, the solution came to 0.91 W/(m K) along a, 1.07 along b and 0.90 along c.", "The heat capacity is 1.66 MJ/(m³ K). In displacements as large as classical thermal motion's, the cubic forces are 24% of the harmonic ones. The strongest bonds set that figure, which says little of a loosely held atom. Over all the modes, most of which carry little heat, the phonons' widths are on average 73.0% of their frequencies, and would be 16.4% without four-phonon scattering. Four-phonon collisions make 83% of the scattering of those that carry the heat.", "Half of the heat is carried by phonons below 27 cm⁻¹, and nine tenths below 334, in a spectrum that reaches 907 and whose widest gap runs from 344 to 824. Half is carried by free paths of over 0.10 nm, in modes that hold 0.87% of the heat capacity. Half is carried by phonons that are faster than 1.3 km/s, and half by those that live longer than 0.12 ps. These medians follow whichever modes still carry the heat, so more scattering can raise them.", "By frequency, in steps of 100 cm⁻¹ from zero, the shares of the heat are 75, 5, 0, 15, 0, 0, 0, 0 and 5%. By branch, counted from the lowest at each wavevector, the first 6 carry 7, 28, 3, 18, 4 and 1%, and the other 78 together 39%.", "These are the 8 modes with the largest shares of the heat on this mesh of 175 wavevectors, each with its number of equivalent wavevectors, its frequency, speed and lifetime, and their joint share: branch 2 at q = (1/5, 0, 0), ×2, 13 cm⁻¹, 1.6 km/s, 3.1 ps, 16.9%; branch 4 at q = (1/5, 0, 0), ×2, 24 cm⁻¹, 2.9 km/s, 0.53 ps, 9.6%; branch 4 at q = (0, 0, 1/5), ×2, 16 cm⁻¹, 2.6 km/s, 0.49 ps, 4.8%; branch 2 at q = (0, 1/7, 0), ×2, 11 cm⁻¹, 1.4 km/s, 0.42 ps, 1.7%; branch 2 at q = (1/5, 0, 1/5), ×4, 16 cm⁻¹, 1.6 km/s, 0.20 ps, 1.7%; branch 2 at q = (0, 1/7, 1/5), ×4, 14 cm⁻¹, 1.4 km/s, 0.28 ps, 1.6%; branch 2 at q = (1/5, 1/7, 1/5), ×8, 18 cm⁻¹, 1.5 km/s, 0.12 ps, 1.6%; branch 4 at q = (1/5, 0, 1/5), ×4, 28 cm⁻¹, 2.0 km/s, 0.12 ps, 1.6%. The modes nearest Γ also stand for the longer waves that the mesh misses, so their shares, and those of the lowest frequencies, depend on the mesh. The four-phonon rates are sampled at random, so the lifetime and share of a mode that is scattered mostly that way can be far off.", "It would be 12% higher without four-phonon scattering, the same with one isotope of each element, and the same by relaxation times, which treat every collision as resisting the flow. Tunnelling between modes gives 99% of it, or 0.95 W/(m K), which is left out of the shares of the heat above. In grains of 100 nm, whose walls scatter every phonon, it is 0.96 W/(m K), or 100% as much. That includes 0.95 W/(m K) of tunnelling, which was calculated again with the walls' scattering added to the modes' widths. Of the heat in those grains, tunnelling aside, half is carried below 28 cm⁻¹ and nine tenths below 334, and the lowest three branches carry 37%. With tunnelling, the conductivity within such a grain is 0.91 W/(m K) along a, 1.07 along b and 0.90 along c. Tunnelling isn't calculated again for the mean values without four-phonon scattering and with one isotope of each element, but is held at 0.95 W/(m K).", "By the fitted force constants, the lowest optical mode at Γ is 17 cm⁻¹, moving the atoms mostly along b, with 52% of its kinetic energy on Cs (29% on Cs2 and 23% on Cs1), 36% on O (24% on O2 and 11% on O3) and 12% on Mo; and the lowest mode of the waves that double the cell, at q = (0, 0, 1/2), is 9 cm⁻¹, moving the atoms mostly along b, with 56% of its kinetic energy on Cs (29% on Cs2 and 28% on Cs1), 23% on O (11% on O3 and 11% on O2) and 20% on Mo. Under 40 cm⁻¹ the fit can be off by tens of cm⁻¹, and can hide a weak instability. A mode can be low because its atoms are heavy, so these shares needn't show which atom is held most loosely.", "At 600 K its phonons are strongly damped. Heat then also shifts their frequencies, which is left out, and can change the value by a third or more. The widths and the four-phonon share may be too high, and the conductivity too low, since the crystal has stiff bonds, with phonons up to 907 cm⁻¹, and where such bonds swing, as in a molecular ion, this method can overstate four-phonon scattering.", "A separate calculation of its harmonic spectrum, by frozen waves, found no imaginary mode at its own wavevectors."]}, "run_times": {"this_property": ["Drawing of randomly displaced supercells: 3 s on 4 vCPUs (AMD EPYC).", "r²SCAN single point, 54 runs: from 9 s (84 atoms, 2 k-points) to 43 s (140 atoms, 4 k-points) on 16 vCPUs (AMD EPYC), summing to 19 min.", "r²SCAN DFPT permittivity and Born charges with their ground state (28 atoms, 18 k-points, further k-points of its own for the field's response): 23 s on 16 vCPUs (AMD EPYC).", "phono3py and FourPhonon, phonon Boltzmann transport with three-phonon scattering and randomly sampled four-phonon processes, after a fit of force constants to given forces (28 atoms, 175 three-phonon q-points): 5.7 min on 16 vCPUs (AMD EPYC).", "Together these used 6.6 vCPU-hours."]}}